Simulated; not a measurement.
{"formula": "Ca4Pd5As5", "space_group": "Cmcm", "property": "band gap", "method": {"name": "HSE06, without phonons or spin–orbit coupling", "program": "dft", "known_error": "In our tests HSE06 closed several narrow gaps, of up to 0.3 eV, and an optical one of 0.75 eV. A zero can also be false where the real crystal has a lower symmetry."}, "structure": {"cell": {"a": 4.259, "b": 32.435, "c": 8.264}, "sites": [["Ca", "8f", 0, 0.1939, 0.0042], ["Ca", "8f", 0, 0.421, 0.5027], ["Pd", "4a", 0, 0, 0], ["Pd", "4c", 0, 0.12, 0.25], ["Pd", "4c", 0, 0.4999, 0.25], ["Pd", "4c", 0, 0.7336, 0.25], ["Pd", "4c", 0, 0.8792, 0.25], ["As", "4c", 0, 0.0455, 0.25], ["As", "4c", 0, 0.2687, 0.25], ["As", "4c", 0, 0.3449, 0.25], ["As", "4c", 0, 0.6572, 0.25], ["As", "4c", 0, 0.954, 0.25]], "relaxed_in": "r²SCAN", "starting_structure": "a guess, made by putting other elements into another crystal's structure, and relaxing or resizing it with learned potentials"}, "values": {"band_gap_eV": 0.0}, "ground_state": {"method": "r²SCAN", "program": "dft", "energy_above_hull_meV_per_atom": 3, "band_gap_eV": 0.0, "magnetic_order": "none"}, "run_times": {"this_property": ["HSE06 single point with band energies (28 atoms, 36 k-points, bands at 7 k-points): 95 s on 32 vCPUs (Intel Xeon)."]}}